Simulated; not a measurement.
{"formula": "GaTeI7", "space_group": "Pc", "property": "band gap", "method": {"name": "HSE06, without phonons or spin–orbit coupling, but for the values that name the coupling", "program": "dft", "known_error": ""}, "notes": ["HSE06's band edges were sought on its k-mesh, at points where the ground state's bands lie at or near their edges, and where its own levels pointed to a narrower gap. So a place that symmetry doesn't fix is usually taken from those bands, and is only rough.", "The change that spin–orbit coupling makes to the gap is from HSE06 made self-consistent with it.", "HSE06's band edges weren't searched for again with the coupling, so its gap with that may really be narrower.", "Coordinates of k are in the reciprocal axes of the conventional cell."], "caution": "The crystal's structure or ground state is in some doubt; see the notes after the results.", "values": {"band_gap_eV": 2.43, "gap_type": "indirect", "valence_top_at": "Γ", "conduction_bottom_at": "near k = (0.17, 0.33, 0.17)", "least_direct_gap_eV": 2.56, "least_direct_gap_at": "near k = (0.21, 0.25, −0.53)", "band_gap_with_spin_orbit_eV": 2.18, "least_direct_gap_with_spin_orbit_eV": 2.31}, "structure": {"cell": {"a": 7.197, "b": 7.12, "c": 16.123, "beta": 102.52}, "sites": [["Ga", "2a", 0, 0.0148, 0], ["Te", "2a", 0.2767, 0.4211, 0.1536], ["I", "2a", 0.1404, 0.363, 0.7675], ["I", "2a", 0.3381, 0.1286, 0.9986], ["I", "2a", 0.4902, 0.1767, 0.2694], ["I", "2a", 0.572, 0.3595, 0.6276], ["I", "2a", 0.7713, 0.1725, 0.8748], ["I", "2a", 0.9076, 0.1272, 0.1377], ["I", "2a", 0.9722, 0.3402, 0.4826]], "relaxed_in": "r²SCAN+rVV10", "starting_structure": "a calculated one from the Materials Project"}, "ground_state": {"method": "r²SCAN+rVV10", "program": "dft", "energy_above_hull_meV_per_atom": 4, "band_gap_eV": 1.91, "band_gap_with_spin_orbit_eV": 1.69, "magnetic_order": "none"}, "notes_on_the_results": {"notes": ["The remaining notes are on the crystal's structure and ground state.", "The ground state's band edges weren't searched for again with spin–orbit coupling, so its gap with that may be too wide."]}, "run_times": {"this_property": ["HSE06 single point with band energies, 2 runs (18 atoms): 52 s (9 k-points, bands at 2 k-points) and 2.0 min (12 k-points, bands at 8 k-points) on 32 vCPUs (Intel Xeon).", "HSE06+SOC single point with band energies (18 atoms, 9 k-points, bands at 2 k-points): 7.4 min on 32 vCPUs (Intel Xeon).", "Together these used 5.5 vCPU-hours."]}}